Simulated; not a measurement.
{"formula": "BaTe3O7", "space_group": "P2_1/c", "property": "effective masses", "method": {"name": "r²SCAN without spin–orbit coupling or phonons, as the bare bands' conductivity masses, averaged over each edge's carriers at 300 K", "program": "The DFT code and BoltzTraP2 26.3.1", "known_error": "We have no test on bands as narrow as its holes', whose masses depend strongly on the functional, and whose real carriers often hop as small polarons, while in our tests the electrons' masses of 12 semiconductors were 8% off HSE06's."}, "notes": ["A carrier's mass is the harmonic mean over directions.", "The distance to the next band is the least at one k-point, among the states within 0.1 eV of the edge.", "Coordinates of k are in the reciprocal axes of the conventional cell.", "The remaining notes are on the crystal's structure and ground state.", "The gap in r²SCAN is typically 20 to 30% too narrow, by our tests."], "values": {"electron_mass_mₑ": 2.7, "electron_masses_by_direction_mₑ": {"along b": 1.3, "at 4° from c": 3.7, "at 4° from the normal to the bc plane": 9.2}, "electron_density_of_states_mass_mₑ": 4.2, "effective_density_of_conduction_states_at_300_K_per_cm3": 2.1e+20, "conduction_bottom_at": "near k = (0, 0.39, 0)", "distance_to_the_next_conduction_band_eV": 0.0, "hole_mass_mₑ": 15, "hole_masses_by_direction_mₑ": {"at 8° from the normal to the bc plane": 12, "along b": 14, "at 8° from c": 24}, "hole_density_of_states_mass_mₑ": 16, "effective_density_of_valence_states_at_300_K_per_cm3": 1.6e+21, "valence_top_at": "zone-boundary point k = (0.5, 0, 0)", "distance_to_the_next_valence_band_eV": 0.0}, "structure": {"cell": {"a": 10.303, "b": 5.29, "c": 15.704, "beta": 121.15}, "sites": [["Ba", "4e", 0.0803, 0.2404, 0.3949], ["Te", "4e", 0.2356, 0.2281, 0.2079], ["Te", "4e", 0.3129, 0.7399, 0.1066], ["Te", "4e", 0.4235, 0.6952, 0.9074], ["O", "4e", 0.063, 0.2145, 0.7118], ["O", "4e", 0.1585, 0.5236, 0.0961], ["O", "4e", 0.1585, 0.0285, 0.0886], ["O", "4e", 0.2441, 0.7293, 0.4725], ["O", "4e", 0.2569, 0.6279, 0.7692], ["O", "4e", 0.3959, 0.1456, 0.4343], ["O", "4e", 0.4198, 0.1156, 0.6202]], "relaxed_in": "r²SCAN", "starting_structure": "a measured one from the Crystallography Open Database"}, "ground_state": {"method": "r²SCAN", "program": "dft", "energy_above_hull_meV_per_atom": 0, "magnetic_order": "none"}, "run_times": {"this_property": ["r²SCAN single point with band energies, 5 runs (44 atoms, 16 k-points): from 27 s (bands at 25 k-points) to 2.6 min (bands at 185 k-points) on 16 vCPUs, summing to 7.0 min.", "r²SCAN single point with band energies (44 atoms, 16 k-points, bands at 2 k-points): 47 s on 4 vCPUs (Intel Xeon Platinum 8488C).", "r²SCAN single point with band energies (44 atoms, 16 k-points, bands at 320 k-points): 6 s on one H100 GPU.", "BoltzTraP2, band interpolation and Boltzmann transport (44 atoms, 12 bands, 627 irreducible k-points): 20 s on 4 vCPUs (AMD EPYC).", "Together these used 2.0 vCPU-hours and 6 s of an H100."]}}